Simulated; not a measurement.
{"formula": "NiFePa2O8", "space_group": "I-4", "property": "magnetic ground state among collinear orders", "method": {"name": "r²SCAN+U (U = 2.4 eV on Ni and 2.5 eV on Fe)", "program": "dft", "known_error": "On oxides and halides with a U in our tests, it told rightly whether a magnet has a net moment or is an antiferromagnet in 158 of 184, missed measured ordered moments by 0.3 μB on average, and gave an order to 10 of 11 that really have none."}, "notes": ["The moments are spins alone, and a site's is that within a sphere whose radius is about 0.4 of its atom's shortest bond.", "A label such as O1 counts that element's sites, in the structure's order.", "The values with spin–orbit coupling rest on a further run, with no atom moved and the spins started along c. All the others leave it out.", "Few compounds of Pa have been made, so a missing competing phase is likelier than usual.", "In our tests on oxides, the gap in r²SCAN with a U missed measured ones by 0.5 eV on average, and was about as often too wide as too narrow."], "caution": "Some of these results are doubtful; see the notes after them.", "structure": {"cell": {"a": 5.121, "c": 10.948}, "sites": [["Ni", "2a", 0, 0, 0], ["Fe", "2c", 0, 0.5, 0.25], ["Pa", "2b", 0, 0, 0.5], ["Pa", "2d", 0, 0.5, 0.75], ["O", "8g", 0.1774, 0.2274, 0.3348], ["O", "8g", 0.1779, 0.7365, 0.9153]], "relaxed_in": "r²SCAN+U (U = 2.4 eV on Ni and 2.5 eV on Fe)", "starting_structure": "a calculated one from the Alexandria database"}, "values": {"magnetic_order": "ferrimagnetic", "kind_of_order_is_decided_in_this_method": true, "net_moment_μB_per_formula_unit": 2.0, "magnetisation_T": 0.16, "site_moments_μB": {"Ni": -1.98, "Fe": 3.85, "O1": 0.09, "O2": -0.14}, "with_spin_orbit": {"sizes_of_spin_moments_μB": {"Ni": 1.98, "Fe": 3.85}, "net_spin_moment_μB_per_formula_unit": 2.0}, "without_it_on_the_same_k_points": {"sizes_of_spin_moments_μB": {"Ni": 1.98, "Fe": 3.85}, "net_spin_moment_μB_per_formula_unit": 2.0}, "list_of_orders": [{"order": "the ground state's order (spins opposed in all of the Fe–Ni pairs at 3.75 Å and none of the Ni–Ni pairs at 5.13 Å)", "energy_meV_per_magnetic_atom": -27}, {"order": "spins opposed in 3/4 of the Fe–Ni pairs at 3.75 Å and half of the Ni–Ni pairs at 5.13 Å", "energy_meV_per_magnetic_atom": -16.2}, {"order": "spins opposed in half of the Fe–Ni pairs at 3.75 Å and all of the Ni–Ni pairs at 5.13 Å", "energy_meV_per_magnetic_atom": -15.2}, {"order": "parallel spins", "energy_meV_per_magnetic_atom": 0}]}, "ground_state": {"method": "r²SCAN+U", "program": "dft", "energy_above_hull_meV_per_atom": 92}, "notes_on_the_results": {"notes": ["By their coarse meshes of k-points, the list's energies can be several meV off.", "Spins are opposed in all of the Fe–Ni pairs at 3.75 Å and in none of the Fe–Fe pairs at 5.12 Å.", "This is the lowest state found from seven collinear starts. The list's distances and energies, per Ni or Fe atom, are from rougher runs with fewer k-points, on the structure relaxed from parallel spins. With the two compared states relaxed and with the full k-points, this state lies 28 meV per Ni or Fe atom below parallel spins. The list leaves out further states, from −14.5 up.", "The electrons with a U may settle in several states, and this is the lowest that a search found in this cell."]}}